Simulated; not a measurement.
{"formula": "BaAg2SiS4", "space_group": "I222", "property": "band gap under pressure", "method": {"name": "r²SCAN, from cells of slightly less and more volume with the shape and atoms relaxed, at 0 K", "program": "dft", "known_error": "In our tests of r²SCAN on nine mostly stiff crystals without moments, the gap's dE/d ln V was on average 1.0 eV from the measured one and its dE/dP 7 meV per GPa, though a soft crystal's error per GPa can be many times that."}, "notes": ["The remaining notes are on the crystal's structure and ground state.", "r²SCAN puts Cu's and Ag's filled d levels too high, so such a compound's gap is typically 0.6 to 1.1 eV too narrow, and can close."], "caution": "Some of these results are doubtful; see the notes after them.", "structure": {"cell": {"a": 6.692, "b": 6.915, "c": 8.014}, "sites": [["Ag", "4i", 0, 0, 0.2962], ["Ba", "2b", 0.5, 0, 0], ["Si", "2d", 0, 0.5, 0], ["S", "8k", 0.1831, 0.3179, 0.151]], "relaxed_in": "r²SCAN", "starting_structure": "a calculated one, made by putting other elements into a structure from the Materials Project or the Crystallography Open Database and relaxing it with the learned potential PET-OMat"}, "values": {"gap_slope_with_pressure_meV_per_GPa": null, "gap_slope_with_log_volume_eV": null, "least_direct_gap_slope_with_log_volume_eV": null, "hydrostatic_bulk_modulus_GPa": 41.3}, "ground_state": {"method": "r²SCAN", "program": "dft", "energy_above_hull_meV_per_atom": 0, "band_gap_eV": 1.37, "magnetic_order": "none"}, "notes_on_the_results": {"notes": ["With 2% less and more volume (steps of 0.02 in ln V), and the shape and atoms relaxed, the pressure changes by +0.89 and −0.76 GPa, which is a bulk modulus of 41.3 GPa. Each 1% of volume changes a by −0.03%, b by 0.63% and c by 0.39%.", "The r²SCAN gap changes by −2 meV when squeezed and by +18 meV when stretched. Those make no single slope. The squeezed side alone gives a dE/d ln V of 0.08 eV and the stretched side 0.91, and neither counts as a result.", "The least direct gap changes by +39 meV when squeezed and by +3 meV when stretched. Those make no single slope. The squeezed side alone gives a dE/d ln V of −1.94 eV and the stretched side 0.15, and neither counts as a result."]}, "run_times": {"this_property": ["r²SCAN relaxation in a fixed cell, 8 runs (8 atoms, 6×6×6 k-mesh): from 10 s (2 steps) to 21 s (5 steps) on 16 vCPUs (AMD EPYC), summing to 2.0 min.", "r²SCAN single point with band energies, 3 runs (8 atoms, 4×4×4 k-mesh, bands at 43 k-points): 13 to 15 s each on 4 vCPUs (AMD EPYC), summing to 42 s.", "Together these used 35 vCPU-minutes."]}}